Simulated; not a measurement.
{"reaction": "[Co(H₂O)₆]³⁺ + H₂PO₄⁻ ⇌ [Co(H₂PO₄)(H₂O)₅]²⁺ + H₂O", "what": "Binding of H₂PO₄⁻, to give Co(III) with 1 × phosphate, at a net charge of +2", "ligand": {"name": "phosphate", "as_a_neutral_molecule": "H₃PO₄", "SMILES_without_its_movable_protons,_and_with_its_donors_numbered": "[O-:1]P([O-:2])([O-:3])=[O:4]"}, "about": "An equilibrium in water at 25 °C and infinite dilution, of the sort that decides what wet etches, cleans and polishes dissolve and keep in solution. A complex here has one central atom, and is given in its lowest form found, with whatever number of bound waters that has. Ions and ligands are crossed to fill series, so many of these species would really precipitate, polymerise or react further, or form too slowly to be seen, and none of that is considered.", "series": ["Binding of H₂PO₄⁻, to give M(III) with 1 × phosphate, at a net charge of +2", "Binding of L, with a charge of −1, to give Co(III) with 1 × L, at a net charge of +2", "Binding of H₂PO₄⁻, to give Co(III) with n × phosphate, at a net charge of +3 − n"], "method": {"solvent": "There are two models of the water, both inside a continuum. The fuller one gives each solute 12 explicit outer waters, beyond any that are bound to its centre. The other has no outer waters. The continuum has no hydrogen bonds, and hydrates small or highly charged ions too weakly, so without outer waters a reaction that neutralises charge is often too favourable by many powers of ten.", "structures": "The learned potential OrbMol-v2, with a cheap continuum and corrections from DFT, searched the number of bound waters, the donors, the protons' places, the shape and the conformation. The lowest forms were then relaxed in B3LYP-D4 by PySCF, in C-PCM water with SMD's radii, with def2-SVP on H to F, def2-TZVP on heavier atoms (less the main groups' f functions), and diffuse functions on N, chalcogens and halogens. They were ranked by their free energy in ωB97M-V, the main method, less 8 kJ/mol for each bound water, which is our estimate of its gain from outer waters. The lowest was given outer waters, as were any close second and any likely form with one or two more bound waters, which may last only among outer ones. The lowest of those was then taken, by that method and the potential's vibrations, or by DFT's own where those were in doubt. It's used in every method. The model with no outer waters uses the form from which that cluster was begun, which needn't be its own lowest. Except under its clusters, a species is described below as it is with no outer waters.", "outer_waters": "The learned potential searched about 250 arrangements of the outer waters on that form, and B3LYP-D4 relaxed the whole of the likeliest cluster in which the solute keeps its protons and ligands. Its vibrations are from one-sided differences of DFT's forces, less the potential's estimate of their anharmonic error. A solute X has the chemical potential of X(H₂O)₁₂, less that of (H₂O)₁₂ at a twelfth of the liquid's concentration. One minimum so stands for the liquid's many arrangements. Bound waters may come off as it relaxes, which leaves more than 12 outer ones, and those further ones are subtracted at water's own chemical potential. The solute's conformation isn't searched again among the waters, so it may keep an inner hydrogen bond that they would really open. A free ligand, or an ion with only water's ligands, usually has the mean of two or three independent searches. Any CCSD(T) value with outer waters is ωB97M-V's, plus what CCSD(T) changes in the reaction without them, in which each proton is for this counted as H₃O⁺ less H₂O. There is none if a species has another form among the waters.", "free_energies": "All methods share the terms for nuclear motion: a rigid rotor with B3LYP-D4's unscaled harmonic vibrations, from differences of its forces, with Grimme's free-rotor entropy for modes under about 100 cm⁻¹. Small imaginary wavenumbers, which waters' nearly free turns often give, count as real. The terms include the spin's multiplicity and the symmetry number, which for a complex and its clusters is that of its donors on the nearest ideal polyhedron, halved if it's chiral and its ligand isn't. A linear complex has the whole molecule's, if that is larger. Other forms, conformers and orbital degeneracy aren't counted. Solutes are at 1 mol/L, and water is the pure liquid.", "stand_ins": "So it searched again, with a closed-shell element standing in for the centre, for the forms of [Co(H₂PO₄)(H₂O)₅]²⁺. DFT relaxed both results with the real element, and the second was taken if it was clearly lower or a new form.", "energies": "Final energies are single points by PySCF, in the def2-TZVPD basis with density fitting, in SMD's continuum of water at 25 °C, with SMD18's radii for Br and I and at least 2 Å for each metal. Elements past Kr have def2's scalar-relativistic core potentials, and there is no other relativity, no spin–orbit coupling and no counterpoise correction. The second continuum is C-PCM, with 1.2 times the van der Waals radii (1.32 Å for H, and at least 2.4 Å for metals) and no surface tensions. The values in a vacuum are on the same structures. There most ions with two or more negative charges don't bind their last electrons, which only the basis holds in. CCSD(T) is a composite estimate of its basis limit in a vacuum, with ωB97M-V's solvation energy added: Hartree–Fock in quadruple zeta, MP2's correlation extrapolated from triple and quadruple zeta (both by PySCF), and Psi4's DLPNO-CCSD(T) less its local MP2 in triple zeta, with its normal cut-offs, but for a tight one on pairs and looser ones on triples. The bases are jun-cc-pV(n+d)Z for H, B to F and Al to Cl, cc-pwCVnZ for the d block, and aug-cc-pwCVnZ less its highest diffuse shell for the heavier p block, with core potentials from Cu on. The d block's outer cores and the heavier p block's d shells are correlated, and other cores are frozen. On 14 small reactions of ours, the local approximation was 0.014 eV (0.6% of their mean size) from canonical CCSD(T) on average, and at most 0.04 eV (3%), and bound every complex a little too weakly.", "water": "With outer waters, a water molecule's chemical potential is the step from (H₂O)₁₂ to (H₂O)₁₃, by the means of about 16 searches of each. Without them, it's that of one molecule in the continuum, at 55.34 mol/L.", "properties": "Charges, spins and Wiberg's bond orders are of ωB97M-V's orbitals in SMD, in intrinsic atomic orbitals that are built on the free atoms' Hartree–Fock orbitals. The frontier levels are that calculation's too, where the lowest empty one is often a diffuse state, and the dipole is about the centre of mass.", "tests": "Of 464 species that were searched again with twice the starts, 13 came out over 14 kJ/mol lower with outer waters, which is 2.5 powers of ten in a constant, and 13 as much higher. The largest fall was 25 kJ/mol. Of 925 searches of outer waters on ions that had several, 1 ended over 25 kJ/mol above their middle one, or the lower of two. Such a stray is left out, but wouldn't be noticed in a complex with a ligand, which nearly always has only one. In 189 reactions with no outer waters, ωB97M-V/def2-QZVPPD was 2.9 kJ/mol from the main method on average (4.2% of their free energies' mean size). In 189 reactions with no outer waters, ωB97M-V by Psi4 was 0.9 kJ/mol from the main method on average (1.3% of their free energies' mean size).", "runs": "The runs below include those on rival forms, whose warnings needn't apply to the forms that are used."}, "doubts": ["Some of these results are doubtful; see the notes after them."], "results": [{"model": "with 12 outer waters", "equation": "[Co(H₂O)₆]³⁺ + H₂PO₄⁻ ⇌ [Co(H₂PO₄)(H₂O)₅]²⁺ + H₂O", "known_error": "Against 553 binding constants that were measured, or follow from measured constants, ωB97M-V's values with 12 outer waters were 2.5 powers of ten off on average (50% of their mean size), with a mean error of +1.8. The other methods' average misses were: PBE0-D3(BJ) 3.3, r²SCAN-D4 2.9, CCSD(T) 2.5 (on 131). Between like-charged cases that differ only in the ion or the ligand, the 2741 changes were off by 67% of their measured mean size, and 92% of the 1754 of a power of ten or more had the right sign. Within one oxidation state, the 2708 changes were off by 67% of their measured mean size, and 92% of the 1736 of a power of ten or more had the right sign. The check of ωB97M-V, whose marks were 2 powers of ten, 50% and 85%, was missed. For the 270 with a ligand that we class, like this one, as binding by one donor, the mean error was +0.3, with a standard deviation of 1.9. For the 51 with this case's charges, the mean error was +0.3, with a standard deviation of 2.1. For the 2 with this ion, the mean error was +4.0. For the 30 with this ligand, the mean error was −0.5, with a standard deviation of 2.0.", "scatter": "Independent searches of one solute's outer waters scatter by about 6 kJ/mol, which here is a standard deviation of about 1.3 in the value.", "log₁₀ K of binding": {"ωB97M-V": 3.1, "PBE0-D3(BJ)": 3.2, "r²SCAN-D4": 2.7, "CCSD(T)": 3.7}, "agreement": "The 4 methods agree in sign, and span 1.0, or 32% of ωB97M-V's value. They share the structures and the model of the water, whose errors aren't in that spread."}, {"model": "with no outer waters", "equation": "[Co(H₂O)₆]³⁺ + H₂PO₄⁻ ⇌ [Co(H₂PO₄)(H₂O)₅]²⁺ + H₂O", "known_error": "Against 553 binding constants that were measured, or follow from measured constants, ωB97M-V's values with no outer waters were 9.3 powers of ten off on average (185% of their mean size), with a mean error of +9.3. The other methods' average misses were: PBE0-D3(BJ) 10.0, r²SCAN-D4 10.1, LC-ωPBE-D3(BJ) 10.4, CCSD(T) 9.1 (on 188). Between like-charged cases that differ only in the ion or the ligand, the 2741 changes were off by 121% of their measured mean size, and 93% of the 1754 of a power of ten or more had the right sign. Within one oxidation state, the 2708 changes were off by 120% of their measured mean size, and 93% of the 1736 of a power of ten or more had the right sign. The check of ωB97M-V, whose marks were 2 powers of ten, 50% and 85%, was missed. For the 270 with a ligand that we class, like this one, as binding by one donor, the mean error was +6.9, with a standard deviation of 5.1. For the 51 with this case's charges, the mean error was +10.5, with a standard deviation of 5.4. For the 2 with this ion, the mean error was +27.5. For the 30 with this ligand, the mean error was +6.5, with a standard deviation of 3.8.", "log₁₀ K of binding": {"ωB97M-V": 12.2, "PBE0-D3(BJ)": 13.2, "r²SCAN-D4": 13.4, "LC-ωPBE-D3(BJ)": 12.5, "CCSD(T)": 12.8}, "agreement": "The 5 methods agree in sign, and span 1.2, or 10% of ωB97M-V's value. They share the structures and the model of the water, whose errors aren't in that spread.", "in_another_continuum": {"ωB97M-V in C-PCM": 22.3}}], "free_energy's_parts_kJ_per_mol": {"ωB97M-V energy in a vacuum": -1455.8, "ωB97M-V SMD solvation": 1372.6, "B3LYP-D4 nuclear motion, with spin and symmetry": 13.5, "total with no outer waters": -69.7, "ωB97M-V change to the model with outer waters": 52.0, "total with 12 outer waters": -17.7}, "species": [{"species": "[Co(H₂O)₆]³⁺", "spin": "singlet", "spins_tried": ["singlet", "quintet"], "coordination_number": 6, "shape": "octahedral", "bonds_to_the_centre": [{"donor": "H₂O", "B3LYP-D4_lengths_Å": [1.91, 1.91, 1.911, 1.911, 1.911, 1.911], "ωB97M-V_bond_orders": [0.37, 0.37, 0.37, 0.37, 0.37, 0.36]}], "ωB97M-V_charges_e": {"Co": 1.54, "H₂O, on average": 0.24}, "most_positive_proton": {"on": "O", "ωB97M-V_charge_e": 0.46, "B3LYP-D4_bond_length_Å": 0.976}, "ωB97M-V_levels_eV": {"highest filled": -13.419, "lowest empty": -1.628}, "ωB97M-V_dipole_D": 0.04, "ωB97M-V_SMD_solvation_energy_kJ_per_mol": -2060.3, "CCSD_T1_diagnostic": 0.0243, "B3LYP-D4_zero_point_energy_kJ_per_mol": 414.8, "B3LYP-D4_symmetric_stretch_of_the_bonds_to_the_centre_cm⁻¹": 479, "symmetry_number": 24, "searched": {"relaxations by the learned potential": 660, "constitutions ranked by DFT": 13, "forms that DFT began to relax": 17}, "other_forms": [{"form": "[Co(H₂O)₆]³⁺", "spin": "quintet", "shape": "octahedral", "donors": {"H₂O": 6}, "free_energy_above_it_with_no_outer_waters_kJ_per_mol": {"ωB97M-V": 48.0, "PBE0-D3(BJ)": 7.3, "r²SCAN-D4": 40.2, "LC-ωPBE-D3(BJ)": 44.9}}], "its_clusters_with_outer_waters": [{"hydrogen_bonds_given_to_the_outer_waters": 12, "hydrogen_bonds_taken_from_them": 1, "ωB97M-V_charge_on_them_e": 1.0, "B3LYP-D4_bonds_to_the_centre_Å": {"H₂O": [1.903, 1.908, 1.917, 1.922, 1.932, 1.935]}, "ωB97M-V_chemical_potential_less_that_with_no_outer_waters_kJ_per_mol": -106.9}, {"hydrogen_bonds_given_to_the_outer_waters": 12, "hydrogen_bonds_taken_from_them": 2, "ωB97M-V_charge_on_them_e": 1.0, "B3LYP-D4_bonds_to_the_centre_Å": {"H₂O": [1.906, 1.911, 1.916, 1.928, 1.935, 1.939]}, "ωB97M-V_chemical_potential_less_that_with_no_outer_waters_kJ_per_mol": -105.2}, {"hydrogen_bonds_given_to_the_outer_waters": 12, "hydrogen_bonds_taken_from_them": 0, "ωB97M-V_charge_on_them_e": 1.06, "B3LYP-D4_bonds_to_the_centre_Å": {"H₂O": [1.906, 1.91, 1.916, 1.918, 1.925, 1.927]}, "ωB97M-V_chemical_potential_less_that_with_no_outer_waters_kJ_per_mol": -120.7}]}, {"species": "H₂PO₄⁻", "spin": "singlet", "the_ligands'_movable_protons_are_on": {"phosphoryl O": 2}, "most_positive_proton": {"on": "O", "ωB97M-V_charge_e": 0.425, "B3LYP-D4_bond_length_Å": 0.972}, "ωB97M-V_most_negative_donor's_charge_e": -1.15, "ωB97M-V_levels_eV": {"highest filled": -10.237, "lowest empty": 0.925}, "ωB97M-V_dipole_D": 7.3, "ωB97M-V_SMD_solvation_energy_kJ_per_mol": -314.3, "CCSD_T1_diagnostic": 0.0139, "B3LYP-D4_zero_point_energy_kJ_per_mol": 95.9, "symmetry_number": 1, "searched": {"relaxations by the learned potential": 176, "constitutions ranked by DFT": 1, "forms that DFT began to relax": 2}, "its_clusters_with_outer_waters": [{"hydrogen_bonds_given_to_the_outer_waters": 2, "hydrogen_bonds_taken_from_them": 7, "ωB97M-V_charge_on_them_e": -0.21, "ωB97M-V_chemical_potential_less_that_with_no_outer_waters_kJ_per_mol": -25.5}, {"hydrogen_bonds_given_to_the_outer_waters": 2, "hydrogen_bonds_taken_from_them": 8, "ωB97M-V_charge_on_them_e": -0.24, "ωB97M-V_chemical_potential_less_that_with_no_outer_waters_kJ_per_mol": -30.9}, {"hydrogen_bonds_given_to_the_outer_waters": 2, "hydrogen_bonds_taken_from_them": 6, "ωB97M-V_charge_on_them_e": -0.21, "ωB97M-V_chemical_potential_less_that_with_no_outer_waters_kJ_per_mol": -27.9}]}, {"species": "[Co(H₂PO₄)(H₂O)₅]²⁺", "spin": "singlet", "spins_tried": ["singlet", "quintet"], "coordination_number": 6, "shape": "octahedral", "opposite_each_other": ["H₂O and H₂O", "H₂O and H₂O", "H₂O and phosphoryl O of H₂PO₄"], "bonds_to_the_centre": [{"donor": "phosphoryl O of H₂PO₄", "B3LYP-D4_lengths_Å": [1.882], "ωB97M-V_bond_orders": [0.43]}, {"donor": "H₂O", "B3LYP-D4_lengths_Å": [1.915, 1.92, 1.92, 1.922, 1.935], "ωB97M-V_bond_orders": [0.38, 0.35, 0.35, 0.36, 0.32]}], "ωB97M-V_charges_e": {"Co": 1.51, "H₂PO₄": -0.55, "H₂O, on average": 0.21}, "the_ligands'_movable_protons_are_on": {"phosphoryl O": 2}, "most_positive_proton": {"on": "O", "ωB97M-V_charge_e": 0.456, "B3LYP-D4_bond_length_Å": 0.976}, "ωB97M-V_levels_eV": {"highest filled": -11.403, "lowest empty": -1.249}, "ωB97M-V_dipole_D": 15.45, "ωB97M-V_SMD_solvation_energy_kJ_per_mol": -971.3, "CCSD_T1_diagnostic": 0.0234, "B3LYP-D4_zero_point_energy_kJ_per_mol": 447.1, "symmetry_number": 4, "searched": {"relaxations by the learned potential": 1540, "constitutions ranked by DFT": 70, "forms that DFT began to relax": 35}, "other_forms": [{"form": "[Co(H₃PO₄)(OH)(H₂O)₄]²⁺", "spin": "quintet", "shape": "octahedral", "donors": {"phosphoryl O of H₃PO₄": 1, "H₂O": 4, "OH": 1}, "the_ligands'_movable_protons_are_on": {"phosphoryl O": 3}, "free_energy_above_it_with_no_outer_waters_kJ_per_mol": {"ωB97M-V": 39.4, "PBE0-D3(BJ)": 2.8, "r²SCAN-D4": 31.6, "LC-ωPBE-D3(BJ)": 33.9}}], "B3LYP-D4_harmonic_wavenumbers_cm⁻¹": "65i 31 80 100 119 138 181 182 203 208 222 239 243 265 273 303 316 317 343 382 427 433 445 449 471 474 486 508 519 583 645 665 681 755 809 818 824 830 835 901 948 966 1004 1046 1070 1192 1578 1591 1601 1604 1623 3062 3471 3679 3682 3692 3723 3725 3732 3734 3749 3755 3761", "B3LYP-D4_atoms_Å": "Co 0.000 0.000 0.000; O 0.553 0.593 -1.699; P 2.015 0.711 -2.158; O 2.920 1.438 -1.229; O 2.035 1.398 -3.574; O 2.434 -0.824 -2.351; O 1.517 0.745 0.900; O -0.645 -0.593 1.725; O -1.547 -0.741 -0.863; O -0.921 1.663 0.272; O 0.897 -1.689 -0.190; H 2.202 1.080 0.243; H 0.266 -2.405 -0.392; H -1.554 -0.498 -1.808; H -1.390 -0.055 2.053; H -0.377 2.289 0.786; H 1.539 0.950 -4.283; H -2.393 -0.428 -0.492; H -0.958 -1.517 1.733; H 3.383 -0.993 -2.497; H 1.536 -1.673 -0.942; H -1.106 2.108 -0.577; H 1.961 0.089 1.467", "its_clusters_with_outer_waters": [{"hydrogen_bonds_given_to_the_outer_waters": 10, "hydrogen_bonds_taken_from_them": 2, "ωB97M-V_charge_on_them_e": 0.88, "B3LYP-D4_bonds_to_the_centre_Å": {"phosphoryl O of H₂PO₄": [1.889], "H₂O": [1.905, 1.926, 1.929, 1.934, 1.936]}, "ωB97M-V_chemical_potential_less_that_with_no_outer_waters_kJ_per_mol": -96.1}], "the_first_cluster's_B3LYP-D4_atoms_Å": "Co 0.000 0.000 0.000; O 0.727 0.539 -1.658; P 2.213 0.607 -2.021; O 3.064 1.396 -1.067; O 2.299 1.208 -3.465; O 2.669 -0.915 -2.066; O 1.556 0.497 1.034; O -0.785 -0.566 1.666; O -1.558 -0.532 -0.957; O -0.648 1.802 0.234; O 0.721 -1.785 -0.211; H 2.275 0.857 0.457; H 0.042 -2.458 -0.507; H -1.627 -0.161 -1.888; H -1.390 0.134 2.025; H 0.136 2.423 0.224; H 1.539 0.924 -4.099; H -2.422 -0.350 -0.488; H -1.372 -1.381 1.559; H 3.663 -1.094 -1.985; H 1.425 -1.766 -0.897; H -1.188 2.102 -0.558; H 1.939 -0.307 1.501; O -1.844 0.495 -3.375; H -1.974 1.402 -3.009; H -2.695 0.233 -3.803; O -2.459 -2.571 1.350; H -2.093 -3.029 0.562; H -3.162 -1.988 1.002; O -2.540 1.406 2.269; H -2.742 1.836 3.114; H -2.007 2.037 1.750; O 5.224 -1.378 -1.866; H 5.507 -1.461 -0.941; H 5.484 -2.215 -2.282; O -1.078 -3.639 -0.845; H -0.759 -4.555 -0.808; H -1.494 -3.545 -1.717; O 0.478 3.948 -2.710; H 0.965 3.289 -3.231; H 0.886 3.896 -1.815; O -1.831 2.791 -1.940; H -2.543 3.441 -1.840; H -1.040 3.290 -2.287; O 1.448 3.452 -0.158; H 2.181 2.846 -0.419; H 1.819 4.078 0.482; O 2.507 -1.719 2.097; H 2.248 -1.891 3.016; H 1.935 -2.294 1.559; O -3.804 -0.225 0.434; H -4.612 0.102 0.011; H -3.569 0.432 1.128; O -4.148 -0.341 -4.607; H -4.752 0.376 -4.858; H -4.684 -0.923 -4.044; O 0.353 0.500 -4.979; H 0.200 1.129 -5.701; H -0.476 0.515 -4.430"}], "notes_on_the_results": {"doubts": ["[Co(H₂PO₄)(H₂O)₅]²⁺: In a cluster with outer waters: It has an imaginary wavenumber of 144i cm⁻¹, which was counted as real, so it may not be a minimum."]}, "run_times": ["a search by a learned potential (OrbMol-v2, with a cheap continuum), with single points by B3LYP-D4 in C-PCM water in PySCF, 5 runs (3 to 22 atoms): 18 to 264 s each on 8 vCPUs (AMD EPYC, Intel Xeon).", "relaxation of the likeliest forms by B3LYP-D4 in C-PCM water, in PySCF, 6 runs (19 to 23 atoms): 275 to 1,758 s each on 8 vCPUs (AMD EPYC).", "a search by a learned potential (OrbMol-v2, with a cheap continuum), with single points and forces by B3LYP-D4 in C-PCM water in PySCF, 2 runs (19 to 22 atoms): 164 to 207 s each on 8 vCPUs (AMD EPYC, Intel Xeon).", "relaxation of the likeliest forms by B3LYP-D4 in C-PCM water, in PySCF, 2 runs (3 to 7 atoms): 17 to 50 s each on 4 vCPUs (AMD EPYC).", "vibrations by B3LYP-D4 in C-PCM water, in PySCF, 2 runs (3 to 7 atoms): 5 to 67 s each on 4 vCPUs (AMD EPYC).", "def2-TZVPD single points in PySCF, in four functionals in SMD water, and in ωB97M-V also in C-PCM and a vacuum, 22 runs (3 to 23 atoms): 11 to 2,124 s each on 4 vCPUs (AMD EPYC, Intel Xeon).", "vibrations by B3LYP-D4 in C-PCM water, in PySCF, 4 runs (19 to 23 atoms): 277 to 843 s each on 16 vCPUs (AMD EPYC).", "a search of outer waters by a learned potential (OrbMol-v2, with a cheap continuum), 7 runs (43 to 59 atoms): 651 to 1,650 s each on 32 vCPUs (AMD EPYC).", "relaxation with outer waters by B3LYP-D4 in C-PCM water, in PySCF, 7 runs (43 to 59 atoms): 320 to 1,500 s each on 16 vCPUs (AMD EPYC, Intel Xeon).", "vibrations with outer waters by B3LYP-D4 in C-PCM water, in PySCF, 12 runs (43 to 59 atoms): 1,238 to 4,059 s each on 32 vCPUs (AMD EPYC, Intel Xeon).", "def2-TZVPD single points in PySCF, in three functionals in SMD water, 6 runs (43 to 55 atoms): 411 to 1,646 s each on 16 vCPUs (AMD EPYC).", "a search by a learned potential (OrbMol-v2, with a cheap continuum), with single points by B3LYP-D4 in C-PCM water in PySCF, 2 runs (23 to 26 atoms): 224 to 609 s each on 16 vCPUs (AMD EPYC).", "a search by a learned potential (OrbMol-v2, with a cheap continuum), with single points and forces by B3LYP-D4 in C-PCM water in PySCF, 4 runs (23 to 26 atoms): 389 to 798 s each on 16 vCPUs (AMD EPYC, Intel Xeon).", "a search by a learned potential (OrbMol-v2, with a cheap continuum and a closed-shell stand-in for the centre), with single points and forces by B3LYP-D4 in C-PCM water in PySCF (23 atoms): 824 s on 16 vCPUs (Intel Xeon).", "relaxation of the likeliest forms by B3LYP-D4 in C-PCM water, in PySCF, 2 runs (23 to 26 atoms): 1,121 to 3,667 s each on 16 vCPUs (AMD EPYC).", "def2-TZVPD single points in PySCF, in three functionals in SMD water (59 atoms): 1,069 s on 32 vCPUs (AMD EPYC)."]}